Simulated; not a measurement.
{"formula": "MnFeGa", "space_group": "Pnma", "property": "magnetocrystalline anisotropy and orbital moments", "method": {"name": "r²SCAN with spin–orbit coupling, in the projected form, by second variation, summed by tetrahedra, without the spins' canting", "program": "dft", "known_error": "On 20 ferromagnetic metals in our tests, given their measured structures and orders, it had the measured easy direction for 16 and the anisotropy constant within a factor of two for 10, but another order can reverse its sign. r²SCAN has no unique form for spins that can tilt. On 60 random magnets with small cells, in the DFT code but with smearing, older PAW data and coarser k-meshes, the spin–orbit part in its multicollinear form, which we trust less, differed from the projected form's by a median of 21%, and had the other sign for 6."}, "notes": ["In the calculated order, spins are opposed in all of the Mn–Mn pairs at 2.59 Å and in none of the Fe–Mn pairs at 2.62 Å. The real crystal's pattern can be another.", "The anisotropy is for 0 K, and includes the dipolar energy. We haven't tested the orbital moments against measurements.", "The remaining notes are on the crystal's structure and ground state.", "r²SCAN puts the magnetic metals Cr, Fe and Co too low in energy beside many of their compounds, so one that has been made can seem unstable, most of all where that element is among its competing phases.", "r²SCAN can give a metal moments that are too large, or that the real one lacks, and can choose the wrong order.", "r²SCAN's large moments on Mn made several metals' volumes over 5% too large in our tests."], "caution": "The crystal's structure or ground state is in some doubt; see the notes after the results.", "structure": {"cell": {"a": 5.172, "b": 4.162, "c": 7.314}, "sites": [["Mn", "4c", 0.0086, 0.25, 0.2395], ["Fe", "4c", 0.2076, 0.25, 0.9153], ["Ga", "4c", 0.22, 0.25, 0.5833]], "relaxed_in": "r²SCAN", "starting_structure": "a calculated one from the Alexandria database"}, "values": {"anisotropy_constant_MJ_per_m3": 0.14, "anisotropy_energy_meV_per_magnetic_atom": 0.018, "easy_axis": "a", "hard_axis": "b", "direction_is_clear_of_the_k_point_error": true, "orbital_moments_μB": {"spins along a": {"Mn": 0.016, "Fe": 0.044, "Ga": 0.001}, "spins along c": {"Mn": 0.013, "Fe": 0.045, "Ga": -0.003}}}, "ground_state": {"method": "r²SCAN", "program": "dft", "energy_above_hull_meV_per_atom": 68, "magnetic_order": "antiferromagnetic"}, "notes_on_the_results": {"notes": ["Spin–orbit coupling is added to the collinear state by second variation. In r²SCAN the spin moments within atomic spheres are Mn ±3.45, Fe ±2.22 μB. The magnetic atoms are taken to be those of Mn and Fe.", "The easiest direction is a. Spins along c cost 0.0177 meV per magnetic atom more, and along b, the hardest, 0.0693. The barrier between the first two is K = 0.144 MJ/m³, to within about 0.022 from the k-points and how they are summed.", "In meV per magnetic atom, the energy along c less that along a is made of +0.083 from spin–orbit coupling in second variation with smearing, −0.002 from removing the smearing and −0.063 from the dipolar fields between the atoms (without a sample's shape). Half the change in each element's spin–orbit energy is Mn −0.002, Fe +0.086, Ga −0.004. That splits what two elements cause together equally between them, and would add up to the first part if second order were exact.", "Orbital moments are means over a site's atoms, projected on orthogonalised (Löwdin) atomic orbitals, in second variation, and positive where parallel to the atom's spin.", "The dipolar part is summed over the spin density of the run without spin–orbit coupling. It leaves out each atom's field on itself, taking an atom to be all the points that lie nearest to it.", "In its projected form, r²SCAN sees the spin density only along the direction that is being tested, so a tilt of the spins away from that direction has no exchange field. Symmetry lets the spins cant when they lie along some of these directions. The projected form leaves out the energy of that canting, which can exceed the whole anisotropy, and reverse its sign.", "The finest k-mesh has 2,520 points. The directions' energies are summed on it by tetrahedra, which have no smearing but converge more slowly with the k-mesh. The density, the spin and orbital moments and the elements' shares have a Gaussian smearing of 0.1 eV. The PAW data and the cutoff, of 561 eV, are the defaults of the DFT code.", "The remaining notes are on the crystal's structure and ground state.", "Another structure of this formula, one from OQMD in space group Pnma too but with its atoms arranged differently, lies 55 meV per atom below the crystal."]}, "run_times": {"this_property": ["r²SCAN single point (12 atoms, 315 k-points, spin-polarised): 38 s on 8 vCPUs (Intel Xeon).", "NumPy and SciPy, dipolar sum over the spin density: 6 s on 8 vCPUs (Intel Xeon).", "r²SCAN single point with force-theorem magnetic anisotropy, continued from the converged state (12 atoms, 315 k-points, 2,520-point k-mesh for the non-self-consistent bands, spin-polarised): 8.2 min on 8 vCPUs (Intel Xeon).", "Together these used 71 vCPU-minutes."]}}